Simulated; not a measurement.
{"formula": "CoPd2Sn4", "space_group": "R-3m", "property": "orbital make-up of the electronic states", "method": {"name": "r²SCAN, with Löwdin's projections of the states", "program": "our DFT code", "known_error": "In our tests on 61 crystals, our DFT code and VASP agreed within 0.05 eV on a centre and 1 point on a share nine times in ten, but another choice of orbitals often changes a share by 10 to 60% of itself, and typically moves a centre by 0.1 eV, or by 0.3 for an early metal's d and 0.7 for a metal's p."}, "notes": ["Our DFT code projects the states on free atoms' orbitals, made orthogonal by Löwdin's method, and our own script averages over energy, so counts and shares are approximate.", "A shell's centre is the mean energy of the middle 80% of its filled states, over all its element's atoms, and its marks are the means around their 10% and 90% points. Its count includes its share of the bonds, so a formally empty shell has one too.", "Energies are from the Fermi level, and states are counted down to −12 eV, or −17 for Sn 5s and Sn 5p. A shell may have gaps between its marks, so its centre is a mean and needn't be a level. Weight in a distant band can pull a mark far out, and the centre too.", "Densities of states are of both spins, and are converged to about 5%, except beside narrow peaks and in dips. Those at the Fermi level are averaged over about 0.1 eV, so beside a steep edge they take in its tail.", "The rest of the states lies in shells that aren't named, such as most elements' outer s, or in no orbital, as between the atoms. Most metals' empty p shells aren't projected on, so their neighbours' counts and shares take in part of that weight.", "These states are calculated without spin–orbit coupling, which would split Sn 5p.", "The remaining notes are on the crystal's structure and ground state.", "r²SCAN puts the magnetic metals Cr, Fe and Co too low in energy beside many of their compounds, so one that has been made can seem unstable, most of all where that element is among its competing phases."], "caution": "The crystal's structure or ground state is in some doubt; see the notes after the results.", "structure": {"cell": {"a": 4.201, "c": 27.893}, "sites": [["Co", "3a", 0, 0, 0], ["Pd", "6c", 0, 0, 0.0934], ["Sn", "6c", 0, 0, 0.1998], ["Sn", "6c", 0, 0, 0.3737]], "relaxed_in": "r²SCAN", "starting_structure": "a calculated one from the Alexandria database"}, "values": {"filled_shells": {"Co 3d": {"electrons_per_atom": 8.0, "centre_eV": -1.58, "lower_mark_eV": -3.3, "upper_mark_eV": -0.5}, "Pd 4d": {"electrons_per_atom": 9.3, "centre_eV": -3.72, "lower_mark_eV": -5.2, "upper_mark_eV": -2.2}, "Sn 5s": {"electrons_per_atom": 1.5, "centre_eV": -7.35, "lower_mark_eV": -9.9, "upper_mark_eV": -2.0}, "Sn 5p": {"electrons_per_atom": 2.5, "centre_eV": -3.38, "lower_mark_eV": -7.4, "upper_mark_eV": -0.8}}, "states_at_the_fermi_level_per_eV_per_atom": 0.42, "mean_states_per_eV_per_atom_in_ranges_from_the_fermi_level": {"−1.5 to 0 eV": 0.74, "−0.3 to 0 eV": 0.43, "0 to 0.3 eV": 0.44, "0 to 1.5 eV": 0.44}, "shares_at_the_fermi_level_percent": {"Co 3d": 38, "Sn 5p": 37, "Pd 4d": 13, "Sn 5s": 8, "the rest": 5}, "states_at_the_fermi_level_per_eV_per_atom_of_its_element": {"Co 3d": 1.11, "Pd 4d": 0.2, "Sn 5s": 0.057, "Sn 5p": 0.27}}, "ground_state": {"method": "r²SCAN", "program": "our DFT code", "energy_above_hull_meV_per_atom": 85, "magnetic_order": "antiferromagnetic"}, "notes_on_the_results": {"notes": ["Within 1.5 eV of the Fermi level the density of states, per eV and atom and averaged over about 0.1 eV, is highest (1.00) at the lower end of that range. Within 1.5 eV of the Fermi level it is lowest (0.36) at the upper end of that range.", "The remaining notes are on the crystal's structure and ground state.", "Only some starts reach its moments, and DFT often gives such a metal moments that the real one lacks, so this one's may not be real."]}, "run_times": {"this_property": ["Our DFT code, r²SCAN single point with density of states (14 atoms, 405 k-points, 2,304-point k-mesh for the density of states, spin-polarised): 3.1 min on 16 vCPUs (AMD EPYC)."]}}